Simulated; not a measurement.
{"material": "monolayer GaSe on Ta₂Se", "family": "contacts to monolayer semiconductors", "design": {"channel": "GaSe", "contact": "Ta2Se", "face": null}, "system": "monolayer GaSe on Ta₂Se", "channel": "GaSe", "contact": "Ta₂Se", "contact_structure": "tetragonal", "contact_face": "(001)", "method": "One unstrained sheet on a slab of the contact, relaxed in r²SCAN+rVV10 by our DFT code, with 0.1 eV of Gaussian smearing, from a structure that the learned potential PET-MAD had chosen and relaxed. The free sheet's HSE06 band edges, with spin–orbit shifts from r²SCAN in VASP, are placed by the electrostatic potential at the sheet's innermost atoms. The values are the cells' weighted mean.", "check_against_measurements": {"summary": "Against published spectra of 18 monolayers on clean conductors (such as those of Bruix et al.), hole barriers were 0.20 eV off (root mean square, and 0.64 at worst), and the change from one channel to another 0.13 eV off, while three monolayer transistors' electron barriers (Xing et al. and Liu et al.) were 0.16 to 0.63 eV under the calculated ones. The change from one contact to another is much less sure: in those spectra it was 0.23 eV off, no better than predicting no change (0.20), and in devices, mostly of thicker flakes that were calculated as one sheet, it was 0.34 eV off against 0.42, a gain that rests on one laboratory's series, with only 5 of 14 large calculated changes measured at half their size or more. One more measured contact gave no result, as its relaxation didn't settle. A later comparison, with one spectrum each of MoSSe, WSSe, PtTe₂, phosphorene, arsenene and PbI₂ (such as that of Sakano et al.), was worse: their hole barriers were 0.38 eV off (0.73 for phosphorene), and a change of channel 0.41 eV, against 0.73 for predicting none. Beyond those, only the dichalcogenides of Mo and W, PtSe₂, InSe and GaSe were compared. The other properties, the metallic compounds and most of the other contacts weren't.", "properties": {"electron barrier": {"bar": "missed, with an error of 0.23 eV in a change of contact in spectra, against 0.20 for predicting no change, though it met the bar in devices and, over all the spectra, for a change of channel", "least_change_taken_as_resolved": "0.45 eV"}, "hole barrier": {"bar": "missed, with an error of 0.23 eV in a change of contact in spectra, against 0.20 for predicting no change, though it met the bar in devices and, over all the spectra, for a change of channel", "least_change_taken_as_resolved": "0.45 eV"}}, "failed": {"a barrier's change between two contacts, against spectra": "an error in a change of 0.23 eV, against a bar of 0.40 and 0.20 for predicting no change, though it beat that against devices"}}, "limits": "This is an ideal, clean and static contact to an undoped sheet, unlike a metal that is evaporated straight onto one. The free sheet's edges are moved rigidly, which leaves out the contact's screening of the gap and the mixing of their states. Barriers read from transistors can be far lower. Only pure Fe, Co and Ni have spin, and no charge density wave is looked for, though a contact's free top layer can relax into one. The sheet can shift one thin slab's work function by up to about 0.3 eV.", "definitions": "The electron barrier is the sheet's conduction edge less the Fermi level, and the hole barrier the Fermi level less its valence edge. The spacing is between the two facing planes of atoms. The work of separation parts the two without letting either relax.", "free_sheet": {"structure": "GaSe type", "lattice_A": [3.75, 3.75], "ionisation_energy_eV": 6.312, "electron_affinity_eV": 3.324}, "values": {"electron_barrier_eV": 0.519, "hole_barrier_eV": 2.469, "work_function_of_slab_underside_eV": 3.758, "vacuum_level_change_on_adding_sheet_eV": 0.088, "rigid_work_of_separation_J_per_m2": 0.291, "spacing_between_outer_planes_A": 3.375}, "cells": [{"contact_thickness": "1 layer", "contact_strains": [0.0206, -0.018], "area_A2": 170.52, "weight": 1, "values": {"electron_barrier_eV": 0.519, "hole_barrier_eV": 2.469, "work_function_of_slab_underside_eV": 3.758, "vacuum_level_change_on_adding_sheet_eV": 0.088, "rigid_work_of_separation_J_per_m2": 0.291, "spacing_between_outer_planes_A": 3.375}, "largest_force_eV_per_A": 0.013, "structure_from_learned_potential": {"cell_A": [[-1.875, 9.743, 0.0], [-16.876, -3.248, 0.0], [0.0, 0.0, 29.371]], "symbols": ["Ga", "Ga", "Se", "Se", "Ga", "Ga", "Se", "Se", "Ga", "Ga", "Se", "Se", "Ga", "Ga", "Se", "Se", "Ga", "Ga", "Se", "Se", "Ga", "Ga", "Se", "Se", "Ga", "Ga", "Se", "Se", "Ga", "Ga", "Se", "Se", "Ga", "Ga", "Se", "Se", "Ga", "Ga", "Se", "Se", "Ga", "Ga", "Se", "Se", "Ga", "Ga", "Se", "Se", "Ga", "Ga", "Se", "Se", "Ga", "Ga", "Se", "Se", "Se", "Se", "Se", "Se", "Se", "Se", "Se", "Se", "Se", "Se", "Se", "Se", "Se", "Se", "Se", "Ta", "Ta", "Ta", "Ta", "Ta", "Ta", "Ta", "Ta", "Ta", "Ta", "Ta", "Ta", "Ta", "Ta", "Ta", "Ta", "Ta", "Ta", "Ta", "Ta", "Ta", "Ta", "Ta", "Ta", "Ta", "Ta", "Ta", "Ta", "Ta", "Ta", "Ta", "Ta", "Ta", "Ta", "Ta", "Ta", "Ta", "Ta", "Ta", "Ta", "Ta", "Ta", "Ta", "Ta", "Ta", "Ta", "Ta", "Ta", "Ta", "Ta", "Ta", "Ta", "Ta", "Ta", "Ta", "Ta", "Ta", "Ta", "Ta", "Ta", "Se", "Se", "Se", "Se", "Se", "Se", "Se", "Se", "Se", "Se", "Se", "Se", "Se", "Se", "Se"], "positions_A": [[-15.345, 0.35, 21.192], [-15.34, 0.346, 18.752], [-15.348, 2.518, 22.349], [-15.357, 2.503, 17.566], [-17.225, 3.598, 21.184], [-17.229, 3.59, 18.738], [-17.213, 5.758, 22.359], [-17.221, 5.753, 17.563], [-11.6, 0.351, 21.184], [-11.598, 0.356, 18.742], [-11.608, 2.518, 22.347], [-11.606, 2.522, 17.569], [-13.48, 3.602, 21.175], [-13.486, 3.604, 18.729], [-13.472, 5.763, 22.346], [-13.474, 5.766, 17.548], [-15.348, 6.84, 21.179], [-15.346, 6.837, 18.734], [-15.345, 9.006, 22.349], [-15.344, 9.009, 17.574], [-7.849, 0.35, 21.196], [-7.844, 0.357, 18.756], [-7.86, 2.519, 22.358], [-7.855, 2.53, 17.602], [-9.734, 3.606, 21.19], [-9.742, 3.614, 18.747], [-9.731, 5.77, 22.355], [-9.729, 5.773, 17.56], [-11.603, 6.845, 21.176], [-11.606, 6.851, 18.73], [-11.602, 9.009, 22.348], [-11.59, 9.026, 17.575], [-4.093, 0.344, 21.211], [-4.085, 0.337, 18.773], [-4.099, 2.517, 22.366], [-4.101, 2.511, 17.626], [-5.978, 3.604, 21.211], [-5.981, 3.607, 18.773], [-5.979, 5.771, 22.367], [-5.982, 5.76, 17.583], [-7.854, 6.847, 21.19], [-7.859, 6.847, 18.745], [-7.851, 9.01, 22.364], [-7.837, 9.022, 17.592], [-0.34, 0.341, 21.202], [-0.334, 0.33, 18.761], [-0.341, 2.512, 22.36], [-0.343, 2.5, 17.605], [-2.22, 3.599, 21.206], [-2.215, 3.593, 18.768], [-2.22, 5.767, 22.362], [-2.233, 5.747, 17.583], [-4.099, 6.844, 21.198], [-4.104, 6.836, 18.754], [-4.091, 9.007, 22.371], [-4.088, 9.003, 17.592], [-14.746, 3.905, 14.191], [-11.372, 4.546, 14.199], [-7.992, 5.194, 14.198], [-4.614, 5.852, 14.187], [-1.24, 6.507, 14.183], [-14.127, 0.657, 14.193], [-10.742, 1.297, 14.191], [-7.364, 1.946, 14.165], [-3.996, 2.604, 14.144], [-0.628, 3.259, 14.166], [-13.498, -2.592, 14.198], [-10.123, -1.951, 14.183], [-6.755, -1.302, 14.17], [-3.382, -0.643, 14.178], [-0.004, 0.012, 14.193], [-16.748, 5.206, 12.964], [-13.375, 5.847, 12.963], [-10.001, 6.488, 12.962], [-6.625, 7.142, 12.964], [-3.246, 7.802, 12.964], [-16.121, 1.956, 12.958], [-12.748, 2.6, 12.966], [-9.376, 3.25, 12.966], [-5.999, 3.904, 12.957], [-2.622, 4.557, 12.953], [-15.497, -1.296, 12.965], [-12.126, -0.647, 12.966], [-8.752, -0.001, 12.956], [-5.376, 0.648, 12.95], [-1.997, 1.301, 12.953], [-14.75, 3.898, 11.355], [-11.375, 4.544, 11.358], [-8.0, 5.194, 11.355], [-4.623, 5.847, 11.35], [-1.248, 6.498, 11.351], [-14.125, 0.65, 11.353], [-10.749, 1.297, 11.353], [-7.374, 1.947, 11.344], [-3.999, 2.598, 11.338], [-0.624, 3.249, 11.344], [-13.499, -2.598, 11.357], [-10.125, -1.951, 11.351], [-6.75, -1.303, 11.346], [-3.375, -0.652, 11.347], [0.001, 0.001, 11.353], [-16.751, 5.196, 9.819], [-13.376, 5.846, 9.819], [-10.001, 6.496, 9.819], [-6.625, 7.145, 9.819], [-3.25, 7.795, 9.819], [-16.126, 1.949, 9.819], [-12.751, 2.598, 9.819], [-9.376, 3.248, 9.819], [-6.0, 3.897, 9.819], [-2.625, 4.547, 9.819], [-15.501, -1.299, 9.819], [-12.126, -0.65, 9.819], [-8.751, 0.0, 9.819], [-5.375, 0.65, 9.819], [-2.0, 1.299, 9.819], [-14.751, 3.897, 8.209], [-11.376, 4.547, 8.209], [-8.001, 5.196, 8.209], [-4.625, 5.846, 8.209], [-1.25, 6.496, 8.209], [-14.126, 0.65, 8.209], [-10.751, 1.299, 8.209], [-7.376, 1.949, 8.209], [-4.0, 2.598, 8.209], [-0.625, 3.248, 8.209], [-13.501, -2.598, 8.209], [-10.126, -1.949, 8.209], [-6.75, -1.299, 8.209], [-3.375, -0.65, 8.209], [0.0, 0.0, 8.209], [-16.751, 5.196, 7.0], [-13.376, 5.846, 7.0], [-10.001, 6.496, 7.0], [-6.625, 7.145, 7.0], [-3.25, 7.795, 7.0], [-16.126, 1.949, 7.0], [-12.751, 2.598, 7.0], [-9.376, 3.248, 7.0], [-6.0, 3.897, 7.0], [-2.625, 4.547, 7.0], [-15.501, -1.299, 7.0], [-12.126, -0.65, 7.0], [-8.751, 0.0, 7.0], [-5.375, 0.65, 7.0], [-2.0, 1.299, 7.0]]}, "structure_after_dft": {"cell_A": [[-1.875, 9.743, 0.0], [-16.876, -3.248, 0.0], [0.0, 0.0, 29.371]], "symbols": ["Ga", "Ga", "Se", "Se", "Ga", "Ga", "Se", "Se", "Ga", "Ga", "Se", "Se", "Ga", "Ga", "Se", "Se", "Ga", "Ga", "Se", "Se", "Ga", "Ga", "Se", "Se", "Ga", "Ga", "Se", "Se", "Ga", "Ga", "Se", "Se", "Ga", "Ga", "Se", "Se", "Ga", "Ga", "Se", "Se", "Ga", "Ga", "Se", "Se", "Ga", "Ga", "Se", "Se", "Ga", "Ga", "Se", "Se", "Ga", "Ga", "Se", "Se", "Se", "Se", "Se", "Se", "Se", "Se", "Se", "Se", "Se", "Se", "Se", "Se", "Se", "Se", "Se", "Ta", "Ta", "Ta", "Ta", "Ta", "Ta", "Ta", "Ta", "Ta", "Ta", "Ta", "Ta", "Ta", "Ta", "Ta", "Ta", "Ta", "Ta", "Ta", "Ta", "Ta", "Ta", "Ta", "Ta", "Ta", "Ta", "Ta", "Ta", "Ta", "Ta", "Ta", "Ta", "Ta", "Ta", "Ta", "Ta", "Ta", "Ta", "Ta", "Ta", "Ta", "Ta", "Ta", "Ta", "Ta", "Ta", "Ta", "Ta", "Ta", "Ta", "Ta", "Ta", "Ta", "Ta", "Ta", "Ta", "Ta", "Ta", "Ta", "Ta", "Se", "Se", "Se", "Se", "Se", "Se", "Se", "Se", "Se", "Se", "Se", "Se", "Se", "Se", "Se"], "positions_A": [[-15.344, 0.344, 21.159], [-15.342, 0.338, 18.73], [-15.345, 2.513, 22.309], [-15.366, 2.492, 17.549], [-17.226, 3.591, 21.157], [-17.23, 3.582, 18.722], [-17.204, 5.752, 22.325], [-17.223, 5.744, 17.553], [-11.601, 0.354, 21.143], [-11.597, 0.359, 18.712], [-11.616, 2.518, 22.302], [-11.608, 2.525, 17.548], [-13.485, 3.601, 21.131], [-13.49, 3.603, 18.695], [-13.473, 5.76, 22.3], [-13.473, 5.766, 17.518], [-15.346, 6.838, 21.139], [-15.343, 6.832, 18.704], [-15.341, 9.001, 22.305], [-15.344, 9.004, 17.556], [-7.849, 0.356, 21.177], [-7.842, 0.362, 18.748], [-7.872, 2.524, 22.332], [-7.853, 2.535, 17.604], [-9.74, 3.611, 21.157], [-9.744, 3.621, 18.726], [-9.742, 5.772, 22.321], [-9.722, 5.782, 17.546], [-11.606, 6.85, 21.136], [-11.605, 6.854, 18.7], [-11.609, 9.01, 22.309], [-11.582, 9.035, 17.561], [-4.09, 0.344, 21.208], [-4.082, 0.338, 18.782], [-4.101, 2.517, 22.356], [-4.103, 2.507, 17.639], [-5.98, 3.605, 21.201], [-5.982, 3.61, 18.774], [-5.985, 5.773, 22.352], [-5.982, 5.764, 17.592], [-7.858, 6.85, 21.176], [-7.858, 6.852, 18.743], [-7.857, 9.012, 22.346], [-7.829, 9.028, 17.601], [-0.337, 0.336, 21.186], [-0.33, 0.322, 18.756], [-0.333, 2.507, 22.337], [-0.351, 2.487, 17.606], [-2.218, 3.593, 21.199], [-2.217, 3.586, 18.772], [-2.217, 5.764, 22.343], [-2.242, 5.736, 17.588], [-4.102, 6.841, 21.191], [-4.104, 6.833, 18.758], [-4.086, 9.004, 22.358], [-4.088, 9.0, 17.602], [-14.748, 3.904, 14.205], [-11.375, 4.542, 14.216], [-7.995, 5.189, 14.215], [-4.616, 5.849, 14.204], [-1.242, 6.506, 14.199], [-14.127, 0.656, 14.21], [-10.745, 1.293, 14.209], [-7.368, 1.941, 14.184], [-3.998, 2.601, 14.172], [-0.628, 3.259, 14.187], [-13.503, -2.594, 14.214], [-10.129, -1.955, 14.199], [-6.759, -1.307, 14.191], [-3.386, -0.648, 14.199], [-0.007, 0.01, 14.214], [-16.749, 5.208, 12.981], [-13.376, 5.845, 12.98], [-10.003, 6.484, 12.979], [-6.628, 7.139, 12.981], [-3.248, 7.803, 12.982], [-16.121, 1.957, 12.975], [-12.749, 2.598, 12.985], [-9.378, 3.246, 12.984], [-6.0, 3.903, 12.974], [-2.621, 4.558, 12.969], [-15.499, -1.295, 12.983], [-12.128, -0.648, 12.983], [-8.754, -0.005, 12.972], [-5.377, 0.644, 12.966], [-1.998, 1.299, 12.972], [-14.75, 3.9, 11.362], [-11.376, 4.545, 11.365], [-8.001, 5.195, 11.364], [-4.625, 5.849, 11.361], [-1.248, 6.501, 11.36], [-14.125, 0.651, 11.364], [-10.752, 1.298, 11.363], [-7.377, 1.948, 11.356], [-4.0, 2.6, 11.352], [-0.623, 3.25, 11.357], [-13.501, -2.597, 11.365], [-10.127, -1.951, 11.361], [-6.752, -1.303, 11.358], [-3.375, -0.651, 11.359], [0.001, 0.002, 11.364], [-16.751, 5.196, 9.837], [-13.376, 5.846, 9.837], [-10.001, 6.496, 9.837], [-6.625, 7.145, 9.837], [-3.25, 7.795, 9.837], [-16.126, 1.949, 9.837], [-12.751, 2.598, 9.837], [-9.376, 3.248, 9.837], [-6.0, 3.897, 9.837], [-2.625, 4.547, 9.837], [-15.501, -1.299, 9.837], [-12.126, -0.65, 9.837], [-8.751, 0.0, 9.837], [-5.375, 0.65, 9.837], [-2.0, 1.299, 9.837], [-14.751, 3.897, 8.221], [-11.376, 4.547, 8.221], [-8.001, 5.196, 8.221], [-4.625, 5.846, 8.221], [-1.25, 6.496, 8.221], [-14.126, 0.65, 8.221], [-10.751, 1.299, 8.221], [-7.376, 1.949, 8.221], [-4.0, 2.598, 8.221], [-0.625, 3.248, 8.221], [-13.501, -2.598, 8.221], [-10.126, -1.949, 8.221], [-6.75, -1.299, 8.221], [-3.375, -0.65, 8.221], [0.0, 0.0, 8.221], [-16.751, 5.196, 6.995], [-13.376, 5.846, 6.995], [-10.001, 6.496, 6.995], [-6.625, 7.145, 6.995], [-3.25, 7.795, 6.995], [-16.126, 1.949, 6.995], [-12.751, 2.598, 6.995], [-9.376, 3.248, 6.995], [-6.0, 3.897, 6.995], [-2.625, 4.547, 6.995], [-15.501, -1.299, 6.995], [-12.126, -0.65, 6.995], [-8.751, 0.0, 6.995], [-5.375, 0.65, 6.995], [-2.0, 1.299, 6.995]]}}], "run_times": ["starting structure from the learned potential PET-MAD (146 atoms): 33 s on 16 vCPUs (AMD EPYC).", "r²SCAN+rVV10 relaxation in our DFT code (146 atoms): 594 s on 60 vCPUs (AMD EPYC).", "r²SCAN+rVV10 single point in our DFT code (146 atoms): 381 s on 60 vCPUs (Intel Xeon).", "r²SCAN+rVV10 single points on the whole and its two parts in our DFT code (146 atoms): 205 s on 60 vCPUs (AMD EPYC)."]}